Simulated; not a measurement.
{"formula": "ZrFe4Si2", "space_group": "Pnnm", "property": "magnetic ground state among collinear orders", "method": {"name": "r²SCAN", "program": "dft", "known_error": "On metals of V to Ni other than oxides and halides in our tests, it told rightly whether a magnet has a net moment or is an antiferromagnet in 82 of 96, made strong magnets' net moments 14% too large on average, and gave moments to 13 of 22 that have no magnetic order. Its competing phases and elements may have used one too. Put on one zero, their energies agreed within 0.13 meV per atom in nine of ten, but about one magnetic run in fifty ended in another state."}, "notes": ["The moments are spins alone, and a site's is that within a sphere whose radius is about 0.4 of its atom's shortest bond.", "A label such as Fe1 counts that element's sites, in the structure's order.", "Moments that are too large can reverse the polarisation's sign, as they do in iron.", "r²SCAN puts the magnetic metals Cr, Fe and Co too low in energy beside many of their compounds, so one that has been made can seem unstable, most of all where that element is among its competing phases.", "In our tests r²SCAN made most magnetic metals' net moments too large, a few by over half. A weak moment can be several times too large, and even a large one may not be real."], "caution": "Some of these results are doubtful; see the notes after them.", "values": {"magnetic_order": "ferromagnetic", "kind_of_order_is_decided_in_this_method": true, "net_moment_μB_per_formula_unit": 9.28, "magnetisation_T": 1.15, "site_moments_μB": {"Zr": -0.08, "Fe1": 2.58, "Fe2": 2.32, "Si": -0.06}, "spin_polarisation_at_fermi_level_percent": -4, "list_of_orders_from_another_structure_or_filling": [{"order": "parallel spins", "energy_meV_per_magnetic_atom": 0}, {"order": "spins opposed in none of the Fe–Fe pairs at 2.47 Å, half at 2.59 Å and all at 4.45 Å", "energy_meV_per_magnetic_atom": 26}, {"order": "spins opposed in all of the Fe–Fe pairs at 2.47 Å, half at 2.59 Å and none at 4.45 Å", "energy_meV_per_magnetic_atom": 43}, {"order": "spins opposed in all of the Fe–Fe pairs at 2.47 Å, half at 2.59 Å and all at 4.45 Å", "energy_meV_per_magnetic_atom": 48}]}, "structure": {"cell": {"a": 6.433, "b": 7.384, "c": 3.958}, "sites": [["Zr", "2a", 0, 0, 0], ["Fe", "4g", 0.1445, 0.3772, 0], ["Fe", "4g", 0.431, 0.1512, 0], ["Si", "4g", 0.2564, 0.6875, 0]], "relaxed_in": "r²SCAN", "starting_structure": "a calculated one from the Materials Project"}, "ground_state": {"method": "r²SCAN", "program": "dft", "energy_above_hull_meV_per_atom": 19}, "notes_on_the_results": {"notes": ["By their coarse meshes of k-points, the list's energies can be several meV off.", "The runs in the list of orders had another structure, spin state or filling of the orbitals than the ground state, so their energies don't measure the coupling of its spins.", "The polarisation is averaged over about 0.1 eV, and is negative since it favours the minority spin.", "The crystal's relaxation began in space group P4_2/mnm with 14 atoms in the primitive cell, and didn't keep that symmetry.", "This is the lowest state found from 20 collinear starts. The list's distances and energies, per Fe, are from rougher runs with fewer k-points, on the structure to which parallel spins first relaxed. With the two compared states relaxed and with the full k-points, the best other state lies 4.5 meV per Fe higher. The list leaves out further states, from +59 up.", "Parallel spins gain 31 meV per Fe by a distortion that changes the crystal's symmetry, to which an opposed order led, and the comparison allows for that."]}}